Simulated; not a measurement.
{"formula": "BaSr2GaO4F", "space_group": "I4/mcm", "property": "surface energy and band edges", "of": {"face": "(1 0 0)", "termination": "Sr, with 2 O at 0.17 Å beneath it as cut"}, "method": {"name": "r²SCAN on a slab, with HSE06 for the band edges that are marked so", "program": "dft", "known_error": "In our tests on ten faces, ionisation energies were on average 0.4 eV off in HSE06 and 0.8 in r²SCAN, and up to 1.1 and 1.7 too low (MgO), and seven faces' affinities 0.3 and 0.4 eV off on average, and up to 0.9 and 1.2; the surface energy is untested."}, "notes": ["The band edges are the crystal's own, and leave out the face's states in the gap.", "The cut breaks 10.1 Ba–O (2.93 Å), 10.1 Sr–O (2.46 Å) and 5.1 Sr–F (2.57 Å) bonds per nm², for the two new faces together.", "The slab is bare and stoichiometric. A learned potential (PET-OMat) chose its cut and starting positions, from which r²SCAN relaxed it, with its middle held. A reconstruction may have been missed.", "The remaining notes are on the crystal's structure and ground state.", "The gap in r²SCAN is typically 20 to 30% too narrow, by our tests."], "caution": "Some of these results are doubtful; see the notes after them.", "structure": {"cell": {"a": 6.904, "c": 11.427}, "sites": [["Ba", "4a", 0, 0, 0.25], ["Sr", "8h", 0.1676, 0.6676, 0], ["Ga", "4b", 0, 0.5, 0.25], ["O", "16l", 0.1432, 0.6432, 0.3577], ["F", "4c", 0, 0, 0]], "relaxed_in": "r²SCAN", "starting_structure": "a calculated one from the Materials Cloud three-dimensional crystals database, as copied in the data set Massive Atomic Diversity", "slab": {"atoms": 90, "thickness_A": 17.3, "surface_cell": {"a": 6.9, "b": 11.43, "gamma": 90.0}}}, "values": {"surface_energy_J_per_m2": 1.09, "ionisation_energy_eV": 4.48, "electron_affinity_eV": -0.31, "ionisation_energy_hse06_eV": 5.2, "electron_affinity_hse06_eV": -0.54, "gap_at_face_eV": 3.69, "empty_surface_states_below_conduction_bottom_eV": 1.09, "tensile_surface_stress_averaged_over_directions_N_per_m": 0.4, "outer_atoms_move_out_from_slab_middle_A": {"Sr": -0.08}}, "ground_state": {"method": "r²SCAN", "program": "dft", "energy_above_hull_meV_per_atom": 0, "magnetic_order": "none"}, "notes_on_the_results": {"notes": ["The lowest of the face's empty states lies only 0.79 eV under the vacuum level, and so may reach well outside the face.", "Another cut of this face gives 1.2 J/m²."]}, "run_times": {"this_property": ["The learned potential PET-OMat, first guess at the structure, which DFT may not use (18 atoms): 8 s on 4 vCPUs (Intel Xeon).", "The learned potential PET-OMat, screening and relaxations of candidate slabs, 3 runs (at most 128 atoms): from 2.2 min (1 face) to 5.3 min (12 faces) on 16 vCPUs, summing to 9.8 min.", "r²SCAN relaxation in a fixed cell, 10 runs (6 k-points, cell with vacuum): from 26 s (54 atoms, 6 steps) to 93 s (108 atoms, 5 steps) on 16 vCPUs (AMD EPYC), summing to 9.0 min.", "r²SCAN single point, 14 runs: from 13 s (36 atoms, 30 k-points) to 61 s (90 atoms, 9 k-points, cell with vacuum) on 16 vCPUs (AMD EPYC), summing to 7.9 min.", "r²SCAN single point, 4 runs: from 22 s (18 atoms, 42 k-points) to 67 s (54 atoms, 4 k-points, cell with vacuum) on 4 vCPUs (AMD EPYC), summing to 3.0 min.", "r²SCAN single point with band energies, 5 runs (cell with vacuum): from 90 s (90 atoms, 6 k-points, bands at 14 k-points) to 2.7 min (108 atoms, 6 k-points, bands at 17 k-points) on 16 vCPUs (AMD EPYC), summing to 10 min.", "r²SCAN single point with band energies (18 atoms, 3×3×3 k-mesh, bands at 1 k-point): 8 s on 4 vCPUs (AMD EPYC).", "HSE06 single point with band energies (18 atoms, 3×3×3 k-mesh, bands at 1 k-point): 26 s on 16 vCPUs (AMD EPYC).", "HSE06 single point (72 atoms, 2 k-points, cell with vacuum): 11 min on 32 vCPUs (AMD EPYC).", "HSE06 single point, 4 runs (54 atoms, 4 k-points, cell with vacuum): 35 to 87 min each on 16 vCPUs (AMD EPYC), summing to 3.9 h.", "Together these used 79 vCPU-hours.", "These runs were for 5 cuts of its faces together."]}}